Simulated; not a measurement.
{"series": "Ions by the loss of O from HfO(OH)ₙ, in the gas", "what_changes": "the number of OH ligands, n", "about": "These values are gathered from the members' own records, and the series may have further members that aren't given here. A pair of members is compared in the methods that have both. The methods disagree on it if two put it in opposite orders, each by more than any stated margin, and it's otherwise too close to tell if one is within that margin. Signs are counted likewise. A percentage is null where the mean size is within the margin. Agreement between methods doesn't show that they're right.", "quantities": [{"quantity": "the threshold at 0 K of dissociative attachment, with the electron on what is lost, in eV", "methods_and_checks": ["A threshold is the least energy that an electron has to bring for the parts at rest, with no barrier or resonance calculated, and a negative one means that the step gives out energy. Single points in PySCF, in a triple-zeta basis with diffuse functions (quadruple zeta for CCSD(T)), on ωB97X-D3(BJ) structures, with a shared spin–orbit shift and, unless the value is vertical, zero-point energy. A member may never have been made. Each ion has the lowest form that any start reached. Other isomers weren't searched for, and may lie lower. Thresholds of attachment aren't checked against measurements."], "members": [{"member": "e⁻ + HfO → Hf + O⁻", "note": "The spin–orbit shift, which is only rough for a transition metal's ions, is 0.16 eV for this value. One determinant may give only part of the spin–orbit lowering of the free Hf, so thresholds that produce it may be too high.", "ωB97M-V": 6.73, "PBE0-D3(BJ)": 6.79, "r²SCAN-D4": 6.74, "B2GP-PLYP-D3(BJ)": 7.11, "CCSD(T)": 7.05}, {"member": "e⁻ + HfO(OH) → Hf(OH) + O⁻", "ωB97M-V": 5.69, "PBE0-D3(BJ)": 6.03, "r²SCAN-D4": 6.26, "B2GP-PLYP-D3(BJ)": 6.12, "CCSD(T)": 5.9}, {"member": "e⁻ + HfO(OH)2 → Hf(OH)2 + O⁻", "ωB97M-V": 5.31, "PBE0-D3(BJ)": 5.54, "r²SCAN-D4": 5.93, "B2GP-PLYP-D3(BJ)": 5.57, "CCSD(T)": 5.4}], "agreement": {"margin": 0.05, "all methods": {"on_each_member's_sign": {"agree": 3, "disagree": 0}, "on_each_pair's_order": {"agree": 3, "disagree": 0}}, "PBE0-D3(BJ) against ωB97M-V": {"on_each_member's_sign": {"agree": 3, "disagree": 0}, "on_each_pair's_order": {"agree": 3, "disagree": 0}, "mean_difference": 0.21, "mean_absolute_difference_as_percent_of_the_mean_size": 3.6, "mean_absolute_difference_in_changes_between_members_as_percent_of_their_mean_size": 19.7}, "r²SCAN-D4 against ωB97M-V": {"on_each_member's_sign": {"agree": 3, "disagree": 0}, "on_each_pair's_order": {"agree": 3, "disagree": 0}, "mean_difference": 0.4, "mean_absolute_difference_as_percent_of_the_mean_size": 6.8, "mean_absolute_difference_in_changes_between_members_as_percent_of_their_mean_size": 43.0}, "B2GP-PLYP-D3(BJ) against ωB97M-V": {"on_each_member's_sign": {"agree": 3, "disagree": 0}, "on_each_pair's_order": {"agree": 3, "disagree": 0}, "mean_difference": 0.357, "mean_absolute_difference_as_percent_of_the_mean_size": 6.0, "mean_absolute_difference_in_changes_between_members_as_percent_of_their_mean_size": 12.0}, "CCSD(T) against ωB97M-V": {"on_each_member's_sign": {"agree": 3, "disagree": 0}, "on_each_pair's_order": {"agree": 3, "disagree": 0}, "mean_difference": 0.207, "mean_absolute_difference_as_percent_of_the_mean_size": 3.5, "mean_absolute_difference_in_changes_between_members_as_percent_of_their_mean_size": 16.2}}}, {"quantity": "the threshold at 0 K of dissociative ionisation, in eV", "methods_and_checks": ["A threshold is the least energy that an electron has to bring for the parts at rest, with no barrier or resonance calculated, and a negative one means that the step gives out energy. Single points in PySCF, in a triple-zeta basis with diffuse functions (quadruple zeta for CCSD(T)), on ωB97X-D3(BJ) structures, with a shared spin–orbit shift and, unless the value is vertical, zero-point energy. A member may never have been made. Each ion has the lowest form that any start reached. Other isomers weren't searched for, and may lie lower. The check that follows covers only the members that are marked as within it. On 16 measured thresholds of dissociative ionisation (of halomethanes, three hydrides and three carbonyls), ωB97M-V is off by a mean of 0.25 eV (2.1%), which passes the limit of 3% that was set beforehand, as do its trends."], "members": [{"member": "e⁻ + HfO → Hf⁺ + O + 2 e⁻", "note": "The spin–orbit shift, which is only rough for a transition metal's ions, is 0.34 eV for this value. In ωB97M-V, Hf⁺ is a mixture of spins (⟨S²⟩ is 0.91, against 0.75 for a pure doublet), and no energy is corrected for that. Its own record has more doubts.", "ωB97M-V": 14.66, "PBE0-D3(BJ)": 14.73, "r²SCAN-D4": 14.78, "B2GP-PLYP-D3(BJ)": 14.98, "CCSD(T)": 14.87}, {"member": "e⁻ + HfO(OH) → Hf(OH)⁺ + O + 2 e⁻", "note": "In ωB97M-V, Hf(OH)⁺ is a mixture of spins (⟨S²⟩ is 0.22, against 0.00 for a pure singlet), and no energy is corrected for that.", "ωB97M-V": 13.58, "PBE0-D3(BJ)": 13.82, "r²SCAN-D4": 14.13, "B2GP-PLYP-D3(BJ)": 13.93, "CCSD(T)": 13.79}, {"member": "e⁻ + HfO(OH)2 → Hf(OH)2⁺ + O + 2 e⁻", "ωB97M-V": 13.44, "PBE0-D3(BJ)": 13.27, "r²SCAN-D4": 13.53, "B2GP-PLYP-D3(BJ)": 13.49, "CCSD(T)": 13.53}], "agreement": {"margin": 0.05, "all methods": {"on_each_member's_sign": {"agree": 3, "disagree": 0}, "on_each_pair's_order": {"agree": 3, "disagree": 0}}, "PBE0-D3(BJ) against ωB97M-V": {"on_each_member's_sign": {"agree": 3, "disagree": 0}, "on_each_pair's_order": {"agree": 3, "disagree": 0}, "mean_difference": 0.0467, "mean_absolute_difference_as_percent_of_the_mean_size": 1.2, "mean_absolute_difference_in_changes_between_members_as_percent_of_their_mean_size": 33.6}, "r²SCAN-D4 against ωB97M-V": {"on_each_member's_sign": {"agree": 3, "disagree": 0}, "on_each_pair's_order": {"agree": 3, "disagree": 0}, "mean_difference": 0.253, "mean_absolute_difference_as_percent_of_the_mean_size": 1.8, "mean_absolute_difference_in_changes_between_members_as_percent_of_their_mean_size": 37.7}, "B2GP-PLYP-D3(BJ) against ωB97M-V": {"on_each_member's_sign": {"agree": 3, "disagree": 0}, "on_each_pair's_order": {"agree": 3, "disagree": 0}, "mean_difference": 0.24, "mean_absolute_difference_as_percent_of_the_mean_size": 1.7, "mean_absolute_difference_in_changes_between_members_as_percent_of_their_mean_size": 24.6}, "CCSD(T) against ωB97M-V": {"on_each_member's_sign": {"agree": 3, "disagree": 0}, "on_each_pair's_order": {"agree": 3, "disagree": 0}, "mean_difference": 0.17, "mean_absolute_difference_as_percent_of_the_mean_size": 1.2, "mean_absolute_difference_in_changes_between_members_as_percent_of_their_mean_size": 9.8}}}, {"quantity": "the threshold at 0 K of dissociative attachment, with the electron on what remains, in eV", "methods_and_checks": ["A threshold is the least energy that an electron has to bring for the parts at rest, with no barrier or resonance calculated, and a negative one means that the step gives out energy. Single points in PySCF, in a triple-zeta basis with diffuse functions (quadruple zeta for CCSD(T)), on ωB97X-D3(BJ) structures, with a shared spin–orbit shift and, unless the value is vertical, zero-point energy. A member may never have been made. Each ion has the lowest form that any start reached. Other isomers weren't searched for, and may lie lower. Thresholds of attachment aren't checked against measurements."], "members": [{"member": "e⁻ + HfO(OH) → Hf(OH)⁻ + O", "note": "In ωB97M-V, Hf(OH)⁻ slid away from the electronic state that it started in.", "ωB97M-V": 7.32, "PBE0-D3(BJ)": 7.31, "r²SCAN-D4": 7.56, "B2GP-PLYP-D3(BJ)": 7.61, "CCSD(T)": 7.34}, {"member": "e⁻ + HfO(OH)2 → Hf(OH)2⁻ + O", "ωB97M-V": 6.68, "PBE0-D3(BJ)": 6.65, "r²SCAN-D4": 6.94, "B2GP-PLYP-D3(BJ)": 6.8, "CCSD(T)": 6.64}], "agreement": {"margin": 0.05, "all methods": {"on_each_member's_sign": {"agree": 2, "disagree": 0}, "on_each_pair's_order": {"agree": 1, "disagree": 0}}, "PBE0-D3(BJ) against ωB97M-V": {"on_each_member's_sign": {"agree": 2, "disagree": 0}, "on_each_pair's_order": {"agree": 1, "disagree": 0}, "mean_difference": -0.02, "mean_absolute_difference_as_percent_of_the_mean_size": 0.3, "mean_absolute_difference_in_changes_between_members_as_percent_of_their_mean_size": 3.1}, "r²SCAN-D4 against ωB97M-V": {"on_each_member's_sign": {"agree": 2, "disagree": 0}, "on_each_pair's_order": {"agree": 1, "disagree": 0}, "mean_difference": 0.25, "mean_absolute_difference_as_percent_of_the_mean_size": 3.6, "mean_absolute_difference_in_changes_between_members_as_percent_of_their_mean_size": 3.1}, "B2GP-PLYP-D3(BJ) against ωB97M-V": {"on_each_member's_sign": {"agree": 2, "disagree": 0}, "on_each_pair's_order": {"agree": 1, "disagree": 0}, "mean_difference": 0.205, "mean_absolute_difference_as_percent_of_the_mean_size": 2.9, "mean_absolute_difference_in_changes_between_members_as_percent_of_their_mean_size": 26.6}, "CCSD(T) against ωB97M-V": {"on_each_member's_sign": {"agree": 2, "disagree": 0}, "on_each_pair's_order": {"agree": 1, "disagree": 0}, "mean_difference": -0.01, "mean_absolute_difference_as_percent_of_the_mean_size": 0.4, "mean_absolute_difference_in_changes_between_members_as_percent_of_their_mean_size": 9.4}}}]}